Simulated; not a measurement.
{"formula": "AlZrSbO6", "space_group": "P4_2nm", "property": "Bader charges", "method": {"name": "r²SCAN, with Bader's analysis of the density", "program": "our DFT code", "known_error": "In our tests on over 100 crystals, our DFT code's and VASP's mean charges of an element differed by 0.01 e in the median, and by about 0.3 e at most, in perchlorates, where our DFT code's match a calculation with all the electrons."}, "notes": ["A Bader charge is not an oxidation state: in a salt it's usually smaller, and in an alloy it also counts how the atoms share the space.", "Our own script averages the atoms' charges, and gives any maximum of the density on a bond between two like atoms of a non-metal or metalloid to those atoms.", "The values leave out spin–orbit coupling.", "The remaining notes are on the crystal's structure and ground state.", "The gap in r²SCAN is typically 20 to 30% too narrow, by our tests."], "values": {"mean_charges_e": {"Al": 2.6, "Zr": 2.73, "Sb": 3.1, "O": -1.41}, "mean_basin_volumes_Å3": {"Al": 3.3, "Zr": 9.9, "Sb": 8.9, "O": 13.0}}, "structure": {"cell": {"a": 4.658, "c": 9.209}, "sites": [["Al", "2a", 0, 0, 0], ["Zr", "2a", 0, 0, 0.3315], ["Sb", "2a", 0, 0, 0.6663], ["O", "4c", 0.1839, 0.1839, 0.8373], ["O", "4c", 0.1973, 0.1973, 0.1557], ["O", "4c", 0.2049, 0.2049, 0.5073]], "relaxed_in": "r²SCAN", "starting_structure": "a calculated one from the Alexandria database"}, "ground_state": {"method": "r²SCAN", "program": "our DFT code", "energy_above_hull_meV_per_atom": 60, "magnetic_order": "none"}, "run_times": {"this_property": ["Our DFT code, r²SCAN single point with Bader charges (18 atoms, 192 k-points): 25 s on 4 vCPUs (AMD EPYC)."]}}